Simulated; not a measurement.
{"formula": "NaMo2O2Cl6", "space_group": "C2/m", "property": "relaxed structure and formation energy", "method": {"name": "r²SCAN+U+rVV10 (U = 2.7 eV on Mo)", "program": "dft", "known_error": "On oxides and halides with a U in our tests, it missed measured formation enthalpies by 0.03 eV per atom and volumes by 2% on average. Its competing phases and elements may have used any of our builds. Put on one zero, their energies agreed within 0.13 meV per atom in nine of ten, but about one magnetic run in fifty ended in another state."}, "notes": ["The hull is built from a list of measured and predicted phases of these elements, in the same method. Most of those were relaxed by a learned potential and then loosely by DFT, which in a few left the potential's cell as it was.", "The energies of the metals with a U, and of O₂, F₂ and Cl₂, each have a shift that is fitted to measured formation enthalpies.", "The states at the Fermi level are averaged over about 0.1 eV.", "A label such as Cl1 counts that element's sites, in the structure's order.", "The crystal's structure is within 0.1 Å of space group Immm.", "The formation energy is relative to bcc Na, Mo's fitted energy, O₂'s fitted energy and Cl₂'s fitted energy.", "Our list of phases has no other structure of this formula, so none was compared.", "r²SCAN+U+rVV10 can choose the wrong magnetic order, or give one to a crystal that really has none."], "caution": "Some of these results are doubtful; see the notes after them.", "structure": {"cell": {"a": 15.716, "b": 3.751, "c": 10.499, "beta": 131.41}, "sites": [["Na", "2a", 0, 0, 0], ["Mo", "4i", 0.4988, 0, 0.6748], ["O", "4i", 0.0008, 0, 0.3297], ["Cl", "4i", 0.3578, 0, 0.6943], ["Cl", "4i", 0.358, 0, 0.3575], ["Cl", "4i", 0.3626, 0, 0.0245]], "relaxed_in": "r²SCAN+U+rVV10 (U = 2.7 eV on Mo)", "before_relaxation": {"source": "a calculated one, made by putting other elements into a structure from the Materials Project or the Crystallography Open Database and relaxing it with the learned potential PET-OMat", "space_group": "C2/m", "cell": {"a": 17.196, "b": 3.821, "c": 10.645, "beta": 127.46}, "sites": [["Na", "2a", 0, 0, 0], ["Mo", "4i", 0.4967, 0, 0.6715], ["O", "4i", 0.0021, 0, 0.3336], ["Cl", "4i", 0.3708, 0, 0.7021], ["Cl", "4i", 0.3749, 0, 0.3736], ["Cl", "4i", 0.3838, 0, 0.0459]]}}, "values": {"formation_energy_eV_per_atom": -1.48, "energy_above_hull_meV_per_atom": 24, "band_gap_eV": 0.0, "states_at_fermi_level_per_eV_per_atom": 0.22, "unenhanced_sommerfeld_coefficient_mJ_per_K2_per_mol_of_atoms": 0.53, "density_g_per_cm3": 3.29, "volume_Å3_per_atom": 21.1, "magnetic_order": "antiferromagnetic", "kind_of_order_is_decided_in_this_method": true, "net_moment_μB_per_formula_unit": 0.0, "dimensions_of_bonding": 2, "is_polar": false, "nearest_neighbours_Å": {"Mo–O": 1.88, "Mo–Cl": 2.36, "Na–Cl": 3.0}, "neighbours": {"Na": "8 Cl (4 at 3.00 and 4 at 3.05 Å) [NaCl₈ cube]", "Mo": "2 O at 1.88 Å (177° apart) and 4 Cl at 2.36 to 2.50 Å [MoO₂Cl₄ octahedron, angles 84 to 94°]", "O": "2 Mo at 1.88 Å (177° apart)", "Cl1": "1 Mo at 2.36 Å and 2 Na at 3.05 Å", "Cl2": "2 Mo at 2.49 and 2.50 Å (96° apart)", "Cl3": "1 Mo at 2.37 Å and 2 Na at 3.00 Å"}, "shortest_distances_of_other_pairs_Å": {"Mo–Mo": 3.7, "Na–Na": 3.75, "Na–Mo": 3.88}, "lowest_mixture_of_other_formulas": [{"formula": "MoO2Cl2", "space_group": "Cc", "share_of_atoms": 0.455, "formation_energy_eV_per_atom": -1.425, "structure_is_by_analogy": true}, {"formula": "Na3MoCl6", "space_group": "P-31c", "share_of_atoms": 0.303, "formation_energy_eV_per_atom": -1.78, "structure_is_from": "the Materials Project"}, {"formula": "MoCl3", "space_group": "C2/m", "share_of_atoms": 0.242, "formation_energy_eV_per_atom": -1.308, "structure_is_from": "the Materials Project"}], "energy_above_that_mixture_meV_per_atom": 24}, "notes_on_the_results": {"notes": ["DFT reaches this structure both by itself and after a learned potential has taken the relaxation's first steps. No distortion of lower symmetry was looked for, except any that an order of spins or orbitals brings, so the crystal may be unstable against one.", "Through its 8 Cl, Na shares faces with 2 Na, and edges with 4 Mo. Through its 2 O and 4 Cl, Mo shares edges with 2 Na and 1 Mo, and corners with 2 Mo (Mo–O–Mo 177°).", "The strongest bonds, judged by their lengths, form layers, and the shortest contact between those is Cl–Cl at 3.59 Å.", "Occupations of the d shells' natural orbitals, out of 1 for each spin, with U = 2.7 eV on Mo: Mo, majority 0.98, 0.61, 0.53, 0.42, 0.40 and minority 0.38, 0.36, 0.22, 0.21, 0.15.", "The electrons with a U may settle in several states, and this is the lowest that a search found in this cell.", "Its Fermi level lies about 0.6 eV above a gap of about 0.4 eV, with 2 electrons between them for every 22 atoms.", "A U works against bonds between atoms of Mo or W, and favours moments in their place. In our tests the U stretched the Mo–Mo pairs of four halides 0.6 to 0.7 Å beyond their measured lengths, which r²SCAN alone missed by 0.2 to 0.3. It stretched two other crystals' by 0.2, and left several as they were. In this crystal, atoms of Mo or W have moments, and their polyhedra share edges or faces. Not all such neighbours really bond. But if these do, their moments, their couplings and the gap may be false, and a form with shorter bonds may be more stable. An oxide may also seem much more stable than it is: of 36 with such moments, the U lowered the energy above the hull in 28, and by over 100 meV per atom in 11.", "The crystal comes out as a metal with its U, which suits insulators: a U favours moments, and an order of charges or orbitals that would open a gap can be missed."]}, "run_times": {"relaxation_and_ground_state": ["r²SCAN+U+rVV10 single point, 8 runs: from 16 s (11 atoms, 81 k-points, light settings) to 83 s (22 atoms, 15 k-points, spin-polarised, light settings) on 4 vCPUs (Intel Xeon), summing to 3.6 min.", "r²SCAN+U+rVV10 single point, 21 runs (spin-polarised, light settings): from 7 s (11 atoms, 81 k-points) to 2.1 min (22 atoms, 48 k-points) on 16 vCPUs, summing to 9.5 min.", "r²SCAN+U+rVV10 search for the lowest filling of the orbitals, 3 runs (spin-polarised, light settings): from 77 s to 3.3 min (both of those: 11 atoms, 16 k-points) on 4 vCPUs (Intel Xeon), summing to 6.6 min.", "r²SCAN+U+rVV10 single point, 2 runs (spin-polarised): 38 s (22 atoms, 15 k-points, light settings) and 2.3 min (11 atoms, 40 k-points) on 4 vCPUs (Intel Xeon).", "r²SCAN+U+rVV10 relaxation, 7 runs (spin-polarised): from 11 s (11 atoms, 81 k-points, 2 steps) to 3.7 min (11 atoms, 450 k-points, 7 steps) on 16 vCPUs, summing to 8.3 min.", "r²SCAN+U+rVV10 single point with band energies (22 atoms, 225 k-points, bands at 168 k-points, spin-polarised): 1.8 min on 16 vCPUs (Intel Xeon).", "Together these used 6.1 vCPU-hours."]}}